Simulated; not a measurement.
{"series": "Monolayers of SnS's type, with Ge and X", "what_changes": "the element X", "about": "These values are gathered from the members' own records, and the series may have further members that aren't given here. A pair of members is compared in the methods that have both. The methods disagree on it if two put it in opposite orders, each by more than any stated margin, and it's otherwise too close to tell if one is within that margin. Signs are counted likewise. A percentage is null where the mean size is within the margin. Agreement between methods doesn't show that they're right.", "quantities": [{"quantity": "the size of the polarisation along x, in pC/m", "methods_and_checks": ["Plane-wave PAW DFT in VASP, for free-standing layers with static nuclei, each in its method's own structure. Any values in HSE06 or the RPA are instead single points on the r²SCAN+rVV10 structures. Each layer's type of structure is assumed, and it may never have been made in that form. The layer has two puckered planes, in a rectangular cell of 4 atoms. Its polar shift is the metals' along x (armchair), against the chalcogens that they face across the layer. The barrier is the top of the path over the polar form, with that form's lattice held. A free lattice could instead turn its polar axis by way of the form with the shift along the diagonal, which lies far lower. Polarisations, energies and gaps weren't checked against measurements. r²SCAN+rVV10's polar displacements are 21% off those measured in bulk crystals."], "members": [{"member": "GeS", "r²SCAN+rVV10": 548.0, "r²SCAN": 557.0, "PBEsol": 366.0, "HSE06": 545.0}, {"member": "GeSe", "note": "In r²SCAN+rVV10 and r²SCAN another form lies lower. In PBEsol and LDA its energies are single points with 20×20 k-points, which is finer than in most cases. Its own record lists a doubt.", "r²SCAN+rVV10": 494.0, "r²SCAN": 513.0, "PBEsol": 285.0, "HSE06": 489.0}, {"member": "GeTe", "note": "In r²SCAN another form lies lower. In r²SCAN+rVV10, r²SCAN, PBEsol and LDA its energies are single points with 20×20 k-points, which is finer than in most cases. Its own record lists a doubt.", "r²SCAN+rVV10": 387.0, "r²SCAN": 407.0, "PBEsol": 255.0, "HSE06": 376.0}], "agreement": {"margin": 2.0, "all methods": {"on_each_member's_sign": {"agree": 3, "disagree": 0}, "on_each_pair's_order": {"agree": 3, "disagree": 0}}, "r²SCAN against r²SCAN+rVV10": {"on_each_member's_sign": {"agree": 3, "disagree": 0}, "on_each_pair's_order": {"agree": 3, "disagree": 0}, "mean_difference": 16.0, "mean_absolute_difference_as_percent_of_the_mean_size": 3.4, "mean_absolute_difference_in_changes_between_members_as_percent_of_their_mean_size": 6.8}, "PBEsol against r²SCAN+rVV10": {"on_each_member's_sign": {"agree": 3, "disagree": 0}, "on_each_pair's_order": {"agree": 3, "disagree": 0}, "mean_difference": -174.0, "mean_absolute_difference_as_percent_of_the_mean_size": 36.6, "mean_absolute_difference_in_changes_between_members_as_percent_of_their_mean_size": 47.8}, "HSE06 against r²SCAN+rVV10": {"on_each_member's_sign": {"agree": 3, "disagree": 0}, "on_each_pair's_order": {"agree": 3, "disagree": 0}, "mean_difference": -6.33, "mean_absolute_difference_as_percent_of_the_mean_size": 1.3, "mean_absolute_difference_in_changes_between_members_as_percent_of_their_mean_size": 5.0}}}, {"quantity": "the barrier to uniform reversal with the lattice held, in meV per cell"}, {"quantity": "the energy with no polar shift over the polar form's, on that form's lattice, in meV per cell", "methods_and_checks": ["Plane-wave PAW DFT in VASP, for free-standing layers with static nuclei, each in its method's own structure. Any values in HSE06 or the RPA are instead single points on the r²SCAN+rVV10 structures. Each layer's type of structure is assumed, and it may never have been made in that form. The layer has two puckered planes, in a rectangular cell of 4 atoms. Its polar shift is the metals' along x (armchair), against the chalcogens that they face across the layer. The barrier is the top of the path over the polar form, with that form's lattice held. A free lattice could instead turn its polar axis by way of the form with the shift along the diagonal, which lies far lower. Polarisations, energies and gaps weren't checked against measurements. r²SCAN+rVV10's polar displacements are 21% off those measured in bulk crystals."], "members": [{"member": "GeS", "r²SCAN+rVV10": 871.5, "r²SCAN": 1006.83, "PBEsol": 99.54, "HSE06": 824.44}, {"member": "GeSe", "note": "In r²SCAN+rVV10 and r²SCAN another form lies lower. In PBEsol and LDA its energies are single points with 20×20 k-points, which is finer than in most cases. Its own record lists a doubt.", "r²SCAN+rVV10": 556.0, "r²SCAN": 737.56, "PBEsol": 29.52, "HSE06": 518.86}, {"member": "GeTe", "note": "In r²SCAN another form lies lower. In r²SCAN+rVV10, r²SCAN, PBEsol and LDA its energies are single points with 20×20 k-points, which is finer than in most cases. Its own record lists a doubt.", "r²SCAN+rVV10": 115.08, "r²SCAN": 177.09, "PBEsol": 10.27, "HSE06": 121.49}], "agreement": {"margin": 0.5, "all methods": {"on_each_member's_sign": {"agree": 3, "disagree": 0}, "on_each_pair's_order": {"agree": 3, "disagree": 0}}, "r²SCAN against r²SCAN+rVV10": {"on_each_member's_sign": {"agree": 3, "disagree": 0}, "on_each_pair's_order": {"agree": 3, "disagree": 0}, "mean_difference": 126.0, "mean_absolute_difference_as_percent_of_the_mean_size": 24.6, "mean_absolute_difference_in_changes_between_members_as_percent_of_their_mean_size": 15.8}, "PBEsol against r²SCAN+rVV10": {"on_each_member's_sign": {"agree": 3, "disagree": 0}, "on_each_pair's_order": {"agree": 3, "disagree": 0}, "mean_difference": -468.0, "mean_absolute_difference_as_percent_of_the_mean_size": 91.0, "mean_absolute_difference_in_changes_between_members_as_percent_of_their_mean_size": 88.2}, "HSE06 against r²SCAN+rVV10": {"on_each_member's_sign": {"agree": 3, "disagree": 0}, "on_each_pair's_order": {"agree": 3, "disagree": 0}, "mean_difference": -25.9, "mean_absolute_difference_as_percent_of_the_mean_size": 5.9, "mean_absolute_difference_in_changes_between_members_as_percent_of_their_mean_size": 7.1}}}, {"quantity": "the polar shift along x, in Å", "methods_and_checks": ["Plane-wave PAW DFT in VASP, for free-standing layers with static nuclei, each in its method's own structure. Any values in HSE06 or the RPA are instead single points on the r²SCAN+rVV10 structures. Each layer's type of structure is assumed, and it may never have been made in that form. The layer has two puckered planes, in a rectangular cell of 4 atoms. Its polar shift is the metals' along x (armchair), against the chalcogens that they face across the layer. The barrier is the top of the path over the polar form, with that form's lattice held. A free lattice could instead turn its polar axis by way of the form with the shift along the diagonal, which lies far lower. Polarisations, energies and gaps weren't checked against measurements. r²SCAN+rVV10's polar displacements are 21% off those measured in bulk crystals."], "members": [{"member": "GeS", "r²SCAN+rVV10": 0.688, "r²SCAN": 0.739, "PBEsol": 0.348}, {"member": "GeSe", "note": "In r²SCAN+rVV10 and r²SCAN another form lies lower. In PBEsol and LDA its energies are single points with 20×20 k-points, which is finer than in most cases. Its own record lists a doubt.", "r²SCAN+rVV10": 0.577, "r²SCAN": 0.648, "PBEsol": 0.245}, {"member": "GeTe", "note": "In r²SCAN another form lies lower. In r²SCAN+rVV10, r²SCAN, PBEsol and LDA its energies are single points with 20×20 k-points, which is finer than in most cases. Its own record lists a doubt.", "r²SCAN+rVV10": 0.343, "r²SCAN": 0.393, "PBEsol": 0.183}], "agreement": {"margin": 0.01, "all methods": {"on_each_member's_sign": {"agree": 3, "disagree": 0}, "on_each_pair's_order": {"agree": 3, "disagree": 0}}, "r²SCAN against r²SCAN+rVV10": {"on_each_member's_sign": {"agree": 3, "disagree": 0}, "on_each_pair's_order": {"agree": 3, "disagree": 0}, "mean_difference": 0.0573, "mean_absolute_difference_as_percent_of_the_mean_size": 10.7, "mean_absolute_difference_in_changes_between_members_as_percent_of_their_mean_size": 6.1}, "PBEsol against r²SCAN+rVV10": {"on_each_member's_sign": {"agree": 3, "disagree": 0}, "on_each_pair's_order": {"agree": 3, "disagree": 0}, "mean_difference": -0.277, "mean_absolute_difference_as_percent_of_the_mean_size": 51.7, "mean_absolute_difference_in_changes_between_members_as_percent_of_their_mean_size": 52.2}}}, {"quantity": "the gap, in eV", "methods_and_checks": ["Plane-wave PAW DFT in VASP, for free-standing layers with static nuclei, each in its method's own structure. Any values in HSE06 or the RPA are instead single points on the r²SCAN+rVV10 structures. Each layer's type of structure is assumed, and it may never have been made in that form. The layer has two puckered planes, in a rectangular cell of 4 atoms. Its polar shift is the metals' along x (armchair), against the chalcogens that they face across the layer. The barrier is the top of the path over the polar form, with that form's lattice held. A free lattice could instead turn its polar axis by way of the form with the shift along the diagonal, which lies far lower. Polarisations, energies and gaps weren't checked against measurements. r²SCAN+rVV10's polar displacements are 21% off those measured in bulk crystals."], "members": [{"member": "GeS", "r²SCAN+rVV10": 1.971, "r²SCAN": 2.055, "PBEsol": 1.246, "PBEsol with spin–orbit coupling": 1.213, "HSE06": 2.403}, {"member": "GeSe", "note": "In r²SCAN+rVV10 and r²SCAN another form lies lower. In PBEsol and LDA its energies are single points with 20×20 k-points, which is finer than in most cases. Its own record lists a doubt.", "r²SCAN+rVV10": 1.577, "r²SCAN": 1.799, "PBEsol": 0.867, "PBEsol with spin–orbit coupling": 0.84, "HSE06": 1.878}, {"member": "GeTe", "note": "In r²SCAN another form lies lower. In r²SCAN+rVV10, r²SCAN, PBEsol and LDA its energies are single points with 20×20 k-points, which is finer than in most cases. Its own record lists a doubt.", "r²SCAN+rVV10": 0.93, "r²SCAN": 1.036, "PBEsol": 0.634, "PBEsol with spin–orbit coupling": 0.582, "HSE06": 1.182}], "agreement": {"margin": 0.02, "all methods": {"on_each_member's_sign": {"agree": 3, "disagree": 0}, "on_each_pair's_order": {"agree": 3, "disagree": 0}}, "r²SCAN against r²SCAN+rVV10": {"on_each_member's_sign": {"agree": 3, "disagree": 0}, "on_each_pair's_order": {"agree": 3, "disagree": 0}, "mean_difference": 0.137, "mean_absolute_difference_as_percent_of_the_mean_size": 9.2, "mean_absolute_difference_in_changes_between_members_as_percent_of_their_mean_size": 13.3}, "PBEsol against r²SCAN+rVV10": {"on_each_member's_sign": {"agree": 3, "disagree": 0}, "on_each_pair's_order": {"agree": 3, "disagree": 0}, "mean_difference": -0.577, "mean_absolute_difference_as_percent_of_the_mean_size": 38.7, "mean_absolute_difference_in_changes_between_members_as_percent_of_their_mean_size": 41.2}, "PBEsol with spin–orbit coupling against r²SCAN+rVV10": {"on_each_member's_sign": {"agree": 3, "disagree": 0}, "on_each_pair's_order": {"agree": 3, "disagree": 0}, "mean_difference": -0.614, "mean_absolute_difference_as_percent_of_the_mean_size": 41.2, "mean_absolute_difference_in_changes_between_members_as_percent_of_their_mean_size": 39.4}, "HSE06 against r²SCAN+rVV10": {"on_each_member's_sign": {"agree": 3, "disagree": 0}, "on_each_pair's_order": {"agree": 3, "disagree": 0}, "mean_difference": 0.328, "mean_absolute_difference_as_percent_of_the_mean_size": 22.0, "mean_absolute_difference_in_changes_between_members_as_percent_of_their_mean_size": 17.3}}}]}